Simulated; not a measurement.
{"formula": "RbNa2As", "space_group": "Pmmn", "property": "relaxed structure and formation energy", "method": {"name": "r²SCAN+rVV10", "program": "dft"}, "notes": ["A learned potential took the relaxation's first steps, and DFT finished it. No distortion of lower symmetry was looked for, except any that an order of spins or orbitals brings, so the crystal may be unstable against one.", "The hull is built from a list of measured and predicted phases of these elements, in the same method. Most of those were relaxed by a learned potential and then loosely by DFT, which in a few left the potential's cell as it was.", "The formation energy is relative to bcc Rb, bcc Na and grey As."], "caution": "Some of these results are doubtful; see the notes after them.", "values": {"formation_energy_eV_per_atom": -0.498, "energy_above_hull_meV_per_atom": 13, "cohesive_energy_eV_per_atom": 2.04, "band_gap_eV": 0.45, "gap_is_direct": false, "least_direct_gap_eV": 0.48, "density_g_per_cm3": 2.76, "volume_Å3_per_atom": 31.09, "magnetic_order": "none", "dimensions_of_bonding": 3, "is_polar": false, "nearest_neighbours_Å": {"Na–As": 2.98, "Rb–Na": 3.65}, "neighbours": {"Rb": "8 Na (2 at 3.65, 4 at 3.89 and 2 at 4.17 Å), 4 As (2 at 3.67 and 2 at 3.77 Å) and 4 Rb at 4.38 Å", "Na": "3 As (1 at 2.98 and 2 at 3.02 Å), 4 Na (1 at 3.01, 2 at 3.03 and 1 at 3.82 Å) and 4 Rb (1 at 3.65, 2 at 3.89 and 1 at 4.17 Å)", "As": "6 Na (2 at 2.98 and 4 at 3.02 Å) and 4 Rb (2 at 3.67 and 2 at 3.77 Å)"}, "lowest_mixture_of_other_formulas": [{"formula": "Na3As", "space_group": "P6_3/mmc", "share_of_atoms": 0.5, "formation_energy_eV_per_atom": -0.544, "structure_is_from": "the Materials Project"}, {"formula": "Rb2NaAs", "space_group": "P6_3/mmc", "share_of_atoms": 0.5, "formation_energy_eV_per_atom": -0.477, "structure_is_by_analogy": true}], "energy_above_that_mixture_meV_per_atom": 13}, "structure": {"origin_choice": 2, "cell": {"a": 5.054, "b": 6.829, "c": 7.207}, "sites": [["Rb", "2a", 0.25, 0.25, 0.0735], ["Na", "4e", 0.25, 0.0294, 0.6123], ["As", "2b", 0.25, 0.75, 0.2953]], "relaxed_in": "r²SCAN+rVV10", "before_relaxation": {"source": "a calculated one from the Alexandria database", "space_group": "Pmmn", "origin_choice": 2, "cell": {"a": 5.112, "b": 6.84, "c": 7.512}, "sites": [["Rb", "2a", 0.25, 0.25, 0.0668], ["Na", "4e", 0.25, 0.0266, 0.6089], ["As", "2b", 0.25, 0.75, 0.2944]]}}, "notes_on_the_results": {"notes": ["With a gap as narrow as this crystal's, r²SCAN+rVV10 can put the wrong valley lowest, as it does in Ge.", "Through its 3 As, Na shares edges with 3 Na, and corners with 9 Na (Na–As–Na 80 to 155°). That count leaves out Rb.", "Learned potentials relaxed some other structures of this formula and put them higher, and DFT didn't calculate them, so one may still be lower. The nearest is in space group Fm-3m, and is estimated to lie about 20 meV per atom higher.", "The relaxed crystal is itself among the listed phases, one from Alexandria.", "No moments survive from a start with parallel spins.", "The band gap is indirect, from the zone-boundary point k = (0, 0, 0.5) to Γ. The least direct gap lies at Γ. Here k is in the reciprocal axes of the conventional cell.", "In r²SCAN+rVV10, a gap as narrow as this crystal's is often half the real one, or less."], "on_the_method": {"known_error": "On compounds with a large volume per atom in our tests, it missed measured formation enthalpies by 0.06 eV per atom and volumes by 1.7% on average. Its competing phases and elements may have used any of our builds. Put on one zero, their energies agreed within 0.13 meV per atom in nine of ten, but about one magnetic run in fifty ended in another state."}}, "run_times": {"relaxation_and_ground_state": ["The learned potential PET-MAD, first guess at the structure, which DFT may not use (8 atoms): 13 s on 4 vCPUs (Intel Xeon).", "r²SCAN+rVV10 single point, 2 runs (8 atoms): 6 s (160 k-points) and 11 s (48 k-points, spin-polarised) on 4 vCPUs.", "r²SCAN+rVV10 relaxation (8 atoms, 72 k-points, 6 steps): 39 s on 4 vCPUs (Intel Xeon Platinum 8259CL).", "r²SCAN+rVV10 single point with band energies, 2 runs (8 atoms, 96 k-points): 5 s (bands at 15 k-points) and 9 s (bands at 116 k-points) on 4 vCPUs.", "Together these used 5.5 vCPU-minutes."]}}